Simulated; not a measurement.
{"formula": "AgSe2", "space_group": "Pa-3", "property": "relaxed structure and formation energy", "method": {"name": "r²SCAN", "program": "dft", "known_error": "On compounds other than oxides and halides in our tests, it missed measured formation enthalpies by 0.06 eV per atom and volumes by 1.6% on average. Its competing phases and elements may have used any of our builds. Put on one zero, their energies agreed within 0.13 meV per atom in nine of ten, but about one magnetic run in fifty ended in another state."}, "notes": ["A learned potential took the relaxation's first steps, and DFT finished it. No distortion of lower symmetry was looked for, except any that an order of spins or orbitals brings, so the crystal may be unstable against one.", "The hull is built from a list of measured and predicted phases of these elements, in the same method. Most of those were relaxed by a learned potential and then loosely by DFT, which in a few left the potential's cell as it was.", "In our tests the cohesive energies of 22 transition metals missed by 0.4 eV per atom on average, and a compound carries its elements' errors in proportion.", "The states at the Fermi level are averaged over about 0.1 eV.", "The formation energy is relative to fcc Ag and trigonal Se."], "values": {"formation_energy_eV_per_atom": -0.088, "energy_above_hull_meV_per_atom": 0, "cohesive_energy_eV_per_atom": 2.73, "band_gap_eV": 0.0, "states_at_fermi_level_per_eV_per_atom": 0.5, "unenhanced_sommerfeld_coefficient_mJ_per_K2_per_mol_of_atoms": 1.17, "density_g_per_cm3": 6.37, "volume_Å3_per_atom": 23.08, "magnetic_order": "none", "dimensions_of_bonding": 3, "is_polar": false, "nearest_neighbours_Å": {"Se–Se": 2.31, "Ag–Se": 2.76}, "neighbours": {"Ag": "6 Se at 2.76 Å [AgSe₆ octahedron, angles 87 to 93°]", "Se": "1 Se at 2.31 Å and 3 Ag at 2.76 Å"}, "lowest_mixture_of_other_formulas": [{"formula": "Ag2Se", "space_group": "P2_12_12_1", "share_of_atoms": 0.5, "formation_energy_eV_per_atom": -0.132, "structure_is_from": "the Materials Project"}, {"formula": "Se", "share_of_atoms": 0.5}], "energy_above_that_mixture_meV_per_atom": -22}, "structure": {"cell": {"a": 6.518}, "sites": [["Ag", "4a", 0, 0, 0], ["Se", "8c", 0.3976, 0.3976, 0.3976]], "relaxed_in": "r²SCAN", "before_relaxation": {"source": "a calculated one, made by putting other elements into a structure from the Materials Project or the Crystallography Open Database and relaxing it with the learned potential PET-OMat", "space_group": "Pa-3", "cell": {"a": 6.559}, "sites": [["Ag", "4a", 0, 0, 0], ["Se", "8c", 0.3976, 0.3976, 0.3976]]}}, "notes_on_the_results": {"notes": ["Through its 6 Se, Ag shares corners with 12 Ag (Ag–Se–Ag 113°).", "Another structure of this formula, one built by analogy with a form of CuSe₂, in space group Pnnm, lies 1 meV per atom below the crystal, which counts as a tie, and its volume is about 2% larger.", "The relaxed crystal is itself among the listed phases, one built by analogy with a form of CuSe₂.", "No lower state came from starting with parallel or opposed spins."]}, "run_times": {"relaxation_and_ground_state": ["r²SCAN single point, 10 runs: from 9 s (12 atoms, 32 k-points, spin-polarised) to 2.2 min (24 atoms, 64 k-points, spin-polarised, light settings) on 4 vCPUs, summing to 5.4 min.", "r²SCAN relaxation (12 atoms, 128 k-points, 4 steps): 10 s on 4 vCPUs (Intel Xeon 6975P-C).", "r²SCAN single point with band energies (12 atoms, 250 k-points, bands at 58 k-points): 19 s on 4 vCPUs (Intel Xeon 6975P-C).", "Together these used 24 vCPU-minutes."]}}